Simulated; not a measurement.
{"formula": "Ba2US6", "space_group": "P4_2/nmc", "property": "refractive index and optical absorption", "method": {"name": "r²SCAN+rVV10 by independent particles, moved to HSE06's gap, without excitons, local fields, phonons or spin–orbit coupling", "program": "dft", "known_error": "We have no test on magnets, and in our tests on 54 other crystals with direct gaps over 1.2 eV, it missed the refractive index measured below the gap by 3% on average."}, "notes": ["Spin–orbit coupling, which is left out, splits a partly filled f shell, and may change the gap and this spectrum markedly.", "The onsets share the error of HSE06's gap. We have no test on such magnets, and in our tests on four magnetic dioxides of actinides HSE06 missed the measured gap by 0.3 eV on average.", "Coordinates of k are in the reciprocal axes of the conventional cell.", "The remaining notes are on the crystal's structure and ground state.", "A partly filled 5f shell has several states in r²SCAN, and a calculation can end in one that is up to 0.1 eV per atom above the lowest, with another gap and another ranking of the magnetic orders.", "The ground state's moments on uranium are the spins alone, without the orbital moments that spin–orbit coupling brings. The real moments on uranium, and their order, may be quite different, or they may vanish.", "r²SCAN puts the filled 5f levels of uranium too high and the empty ones too low, so the real gap may be much wider than r²SCAN's.", "With spin–orbit coupling a gap in r²SCAN+rVV10 is usually too narrow, so it needn't be nearer the real one than the gap without.", "r²SCAN+rVV10 can choose the wrong magnetic order, or give one to a crystal that really has none."], "caution": "Some of these results are doubtful; see the notes after them.", "structure": {"origin_choice": 2, "cell": {"a": 5.444, "c": 15.74}, "sites": [["Ba", "4c", 0.75, 0.25, 0.116], ["U", "2a", 0.75, 0.25, 0.75], ["S", "4d", 0.25, 0.25, 0.2274], ["S", "8g", 0.25, 0.559, 0.4166]], "relaxed_in": "r²SCAN+rVV10", "starting_structure": "a measured one from the Crystallography Open Database"}, "values": {"refractive_index_at_long_wavelengths": 2.38, "electronic_permittivity": 5.67, "refractive_index_at_589_nm": 2.65, "refractive_index_at_589_nm_by_polarisation": {"across c": 2.76, "along c": 2.41}, "birefringence_at_long_wavelengths": 0.162, "birefringence_at_589_nm": 0.392, "abbe_number": null, "onset_of_direct_absorption_at_1_per_μm_eV": 2.1, "onset_above_band_gap_eV": 0.24, "onset_of_direct_absorption_at_10_per_μm_eV": 2.48, "direct_absorption_at_589_nm_per_μm": 1.0, "efficiency_of_an_ideal_solar_cell_0.5_μm_thick_by_direct_absorption_percent": 16.9}, "ground_state": {"method": "r²SCAN+rVV10", "program": "dft", "energy_above_hull_meV_per_atom": 0, "magnetic_order": "ferromagnetic", "kind_of_order_is_decided_in_this_method": false}, "notes_on_the_results": {"notes": ["Every transition is moved up by 1.54 eV, which makes the least direct gap 2.06 eV, as in HSE06. The band gap in HSE06 is 1.86 eV, and without phonons nothing is absorbed between the two.", "The transition across r²SCAN+rVV10's least direct gap, at a point near k = (0.33, 0, 0.44), is weak: its Kane energy 2|p|²/m is 0.01 eV, as a mean over polarisations (0.02 across c and 0.00 along c). That is summed over the 2 transitions within about 0.03 eV of the lowest. The first transition at that point whose mean Kane energy is 1 eV or more lies 2.36 eV higher.", "Some polarisation reaches 1 per μm at 2.06 eV, and at 2.30 eV all of them do, a spread of 0.24 eV. By axis, it is first reached at 2.08 eV across c and 2.30 eV along c. In between, the strongest absorption falls back to 1.2 per μm, at 2.21 eV.", "Up to 9 eV, the mean ε₂, smoothed, has peaks of 1.9 at 2.5 eV, 3.8 at 4.8 eV and 8.3 at 7.6 eV.", "Light of 589 nm lies above the direct gap, so the index there is the real part of a complex one, which we haven't tested and which can change fast with the wavelength. The mean index doesn't rise from 656 nm to 486, where it is 2.55 and 2.52, so it has no Abbe number.", "Sunlight (AM1.5G) offers 18.0 mA/cm² above the band gap of 1.86 eV, of which a film 500 nm thick on a mirror, with no reflection at its front, absorbs 11.9 by direct transitions. With only the radiative loss of a perfect absorber with that gap, a film's efficiency would be 16.9%. That is as uncertain as the absorption near the edge.", "The shift exceeds the gap that it corrects, so the strength of the absorption near the edge is uncertain. Where that absorption is strong, the index is uncertain too, even at long wavelengths. In a magnet one shift for all transitions is crude, and those within an ion's own shell, which colour many such crystals, are missing. Its magnetic order, with its orbitals, has less symmetry than the given structure, and so adds to any difference between polarisations. Domains, or warmth, would average that part out. Local fields, which are strong in a molecule or a molecular ion, would lower the index most along its bonds, and can halve the birefringence. With uranium, spin–orbit coupling could lower the edge by anything from almost nothing to about 1.2 eV, depending on which states form it. If p, d or f levels of uranium form a band edge, spin–orbit coupling mixes them, which can brighten a weak or forbidden transition, though not one that parity forbids, and can shrink the spread between polarisations. r²SCAN+rVV10 misplaces the f levels of uranium, so the transitions from or to them are unreliable.", "The order of its spins splits polarisations that the given structure makes alike, so the spread of the onsets is unsure, and the birefringence may owe something to that order.", "The remaining notes are on the crystal's structure and ground state.", "The magnetic order is undecided, since the lowest states are too close to rank with confidence.", "A distortion to a lower symmetry strains the crystal by up to 0.5% and shifts atoms by up to 0.02 Å, which is averaged out in the structure that is given."]}, "run_times": {"this_property": ["HSE06 single point with band energies, 2 runs (18 atoms, 18 k-points, bands at 10 k-points, spin-polarised): 11 to 35 min each on 16 vCPUs (AMD EPYC).", "PBEsol+U single point, 2 runs (18 atoms, 9 k-points, spin-polarised): 13 to 24 s each on 4 vCPUs (AMD EPYC).", "PBEsol+U search for the lowest filling of the orbitals (18 atoms, 9 k-points, spin-polarised, light settings): 1.7 min on 4 vCPUs (AMD EPYC).", "r²SCAN+rVV10 single point with independent-particle optics, 2 runs (18 atoms, 100 k-points, spin-polarised): 71 s (1 k-point for the optics, 72 empty bands) and 28 min (129 empty bands) on 16 vCPUs (AMD EPYC).", "Together these used 20 vCPU-hours."]}}